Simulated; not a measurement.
{"title": "Selective deposition: binding and first reactions of Hf(NEtMe)₄ [tetrakis(ethylmethylamido)hafnium] on bare WC(0001), ending in W", "notation": "A star marks what is bound to the surface. NEtMe is ethylmethylamido.", "series": [{"series": "Selective deposition: Hf(NEtMe)₄ [tetrakis(ethylmethylamido)hafnium] on each surface", "what_changes": "the surface"}, {"series": "Selective deposition: each precursor on bare WC(0001), ending in W", "what_changes": "the precursor"}], "method": {"slab": "The slab was cut from the bulk crystal, with 7 atomic layers, and W outermost on both sides. The lowest 3 are held at the bulk's places. For this record DFT relaxed all but the 36 held atoms of the slab's 84 (W₄₈C₃₆), in a periodic cell of 10.07 by 10.07 Å at 120° (0.88 nm²) that is 30 Å high.", "dft": "Plane-wave PAW DFT, with a cutoff of 510 eV (around which the plane waves fade out), a 3×3 mesh of k-points centred on Γ, Gaussian smearing of 0.2 eV and a dipole correction. Each gas is one molecule in a box, at the same cutoff. Structures were converged on r²SCAN+rVV10's own forces, to 0.03 eV/Å unless a doubt says otherwise, by our optimiser, in which a learned potential only chooses the next point. Each energy is then a single point with a search for lower electronic states, magnetic ones included. The values in optB88-vdW, rev-vdW-DF2 and RPBE are such single points on r²SCAN+rVV10's structures, and not those methods' own minima or saddles. RPBE has no dispersion term, so can put a state that dispersion binds, as it does a large adsorbed molecule, far too high.", "search_for_poses": "Poses of the whole molecule were proposed by the learned potential PET-MAD-S 1.6.0 and another learned potential, from 240 starts and by brief heating. DFT relaxed 5 of the lowest. The bound state is the lowest that stayed whole, of those and of the reactions' own starts, and a lower one may exist.", "search_for_reactions": "The sorts of reaction were chosen by rule, from the molecule's groups and the face's sites. Each was searched with the potential PET-MAD (PET-MAD-S 1.6, learned from r²SCAN without spin), with D3(BJ) added, from many docked starts at a few sites of each kind and from the lowest poses, by climbing from half-made bonds and by driving them. DFT followed the likeliest paths of the likeliest sorts, going by their tops and by how firmly their products are held. A product is its own path's, and a lower one may lie at another site. A saddle has a negative curvature in DFT, and was followed down on both sides. No barrier was searched for between the gas, the bound state and a path's own start. A lower path, or another reaction altogether, may exist.", "warnings": "The optimiser's points go through the program's interface for dynamics, which can warn of a trajectory's energy whenever the search jumps to an unrelated structure. A real change of electronic state at a given structure shows against its single point, and is then listed as a doubt.", "states": "All of these are r²SCAN+rVV10's, unless a key names another method. An atom's number is its place in the cell, and a bonded neighbour is any atom within about 1.3 times the sum of the covalent radii, which at a saddle can be a mere contact. Energies count from the surface before the step, with any arriving gas far away. An imaginary wavenumber is from DFT's curvature along a direction that the optimiser's model gave, so its size is a lower limit. Where a molecule has no bound empty level, its LUMO is a state of its box. A d band's centre is taken from 10 eV below the Fermi level to 5 eV above. The dipole is the whole cell's, and is positive where its positive end is on top. Lists of vibrations hold the other atoms still, and so can give a smaller imaginary one. Positions are those of the molecule and the atoms that hold it, with the vacuum along +z."}, "known_errors": ["This method's transition states missed our check against measurements: r²SCAN+rVV10 put 18 of 19, mostly of small molecules on silicon and metals, lower against the gas than experiments do, and was off by 0.38 eV on average (76% of their mean size, or 3.7 decades in a rate at 250 °C), and rev-vdW-DF2 by 0.30 eV (59%). A second check judged r²SCAN+rVV10's mean errors by pass marks that we fixed beforehand. Its measurements are mostly of small molecules, and its desorptions mostly of weakly bound ones, near 200 K. The 55 free-energy barriers to desorption from metals were 22% off, mostly too high, which passes, but is no better than guessing one value for all (rev-vdW-DF2 was 30% off, mostly too low, and misses). Without Au and Ag r²SCAN+rVV10's error is 32%, which would miss. The 31 on bare oxides and graphite were 18% off, which passes (rev-vdW-DF2 was 29% off, and misses). The 20 prefactors of desorption were 1.5 decades off, mostly too high, which only just passes, but is no better than guessing one value for all. The 16 free-energy barriers to a first reaction on metals were 26% off, mostly too low, which misses (rev-vdW-DF2 was 26% off, mostly too low, and misses). The 14 free-energy barriers to a layer's decomposition on metals were 51% off, mostly too high, which misses, and is no better than guessing one value for all (rev-vdW-DF2 was 50% off, and misses). The worst was four times too high, in a perfect layer that left its fragments no free site, and 3 more layers gave no value. The 10 chances that a precursor reacts at a collision were 4.2 decades off, too high in 8, which misses, and is no better than guessing one value for all (rev-vdW-DF2 was 4.0 decades off, too high in 8, and misses). About half of those references are our estimates from the dose that saturates a face, whereas the calculation is for its best site. The 12 chances that H₂ or CH₄ reacts at a collision with a metal were 1.6 decades off, too high in 12, which passes (rev-vdW-DF2 was 1.0 decades off, too high in 10, and passes). The 43 full layers' densities were 27% off, which misses. On metals the outcome was right for 42 of 43 molecules that react on heating, and 18 of 27 that leave whole, which misses. Another 5 of its slowest cases hadn't ended. No rate was checked for a precursor of Mo, Ru or Hf, on a native oxide, or for any precursor on a layer.", "In r²SCAN+rVV10, 39 bound states moved by 0.02 eV on average (1% of the binding), and by 0.2 eV at most. The tops of 34 fastest reactions moved by 0.11 eV (11% of the barrier): four were lower by 0.1 to 0.5 eV, and three were higher, the worst by 0.8 and 1.2 eV. Once a slower reaction's top fell by 0.5 eV, which made it the fastest. Both searches share their potentials and their rules for sites, so they can miss the same path.", "Outside the rates, energies are electronic ones, extrapolated to no smearing, with no zero-point, thermal or entropy terms and no spin–orbit coupling. They hold for this slab and coverage, and the slab's size wasn't varied for this case.", "The face is one ideal slab, without steps, defects or impurities other than any that its description names, and it carries one such molecule in each cell.", "These are calculated steps on ideal slabs, and no forecast of whether or where a film grows, even where the methods agree. A rule that we built on such steps called 22 of 50 published cases of selective deposition rightly (44%), where always saying “no selectivity” gets 25."], "doubts": ["Some of these results are doubtful; see the notes after them."], "binding": {"value": {"quantity": "adsorption energy, which is negative where it binds. With its sign turned it's the barrier to desorption, if none lies in the way of adsorption", "eV": {"r²SCAN+rVV10": -3.94, "optB88-vdW": -3.62, "rev-vdW-DF2": -3.56, "RPBE": 0.35}, "agreement": "The slab's 3 methods with dispersion agree on the sign, and span 0.38 eV, or 10% of r²SCAN+rVV10's value. RPBE, without dispersion, has the opposite sign to r²SCAN+rVV10."}, "relaxed_poses_above_the_lowest_in_r²SCAN+rVV10_eV": "0.00 (it reacted), 0.19 (it reacted), 1.37, 1.67, 2.24. These are the relaxations' own energies, before any search for a lower magnetic state.", "held_by": "3 bonds between its N and the face's W", "shortest_distances_Å": {"its N to the face's W": 2.37}, "its_most_stretched_bond": "Hf–N, by 6%", "states": {"the surface alone": {"bonded_neighbours_Å": {"W78": "C66 2.16, C64 2.16, C63 2.16", "W79": "C67 2.16, C65 2.16, C64 2.16"}, "bader_charges_e": {"W78": 0.72, "W79": 0.72}, "work_function_eV": 5.17, "d_band_centres_from_the_fermi_level_eV": {"W78": -0.37, "W79": -0.37}, "dipole_e_Å": -0.01}, "the free molecule": {"bonded_neighbours_Å": {"Hf85": "N100 2.03, N88 2.04, N124 2.05, N112 2.05"}, "bader_charges_e": {"Hf85": 2.41}, "homo_lumo_gap_eV": {"r²SCAN+rVV10": 4.32}}, "the bound molecule": {"bonded_neighbours_Å": {"W78": "C63 2.18, C64 2.19, C66 2.19, N88 2.37", "W79": "C65 2.18, C67 2.19, C64 2.20, N124 2.37", "Hf85": "N100 2.11, N112 2.13, N124 2.15, N88 2.16"}, "bader_charges_e": {"W78": 0.79, "W79": 0.79, "Hf85": 2.24, "sum over the atoms from the gas": -0.44}, "work_function_eV": 3.01, "dipole_e_Å": 1.04}}, "vibrations": {"method": "r²SCAN+rVV10, harmonic, with imaginary wavenumbers written as negative", "moving_atoms": "C12H32HfN4", "zero_point_energy_less_the_reactants_eV": -0.01, "wavenumbers_per_cm": [3109, 3108, 3100, 3099, 3088, 3086, 3086, 3083, 3078, 3066, 3057, 3054, 3040, 3039, 3017, 3016, 3016, 2993, 2992, 2987, 2984, 2980, 2953, 2939, 2907, 2883, 2816, 2748, 2696, 2678, 2653, 2613, 1512, 1502, 1499, 1497, 1494, 1490, 1488, 1482, 1476, 1475, 1472, 1469, 1452, 1446, 1443, 1430, 1428, 1423, 1416, 1409, 1407, 1387, 1383, 1382, 1371, 1369, 1366, 1363, 1362, 1352, 1337, 1333, 1330, 1298, 1296, 1289, 1228, 1196, 1192, 1182, 1163, 1136, 1134, 1129, 1122, 1099, 1098, 1095, 1094, 1061, 1061, 1056, 1055, 1052, 1041, 1039, 994, 986, 980, 976, 881, 863, 858, 834, 816, 811, 787, 784, 593, 549, 535, 532, 508, 498, 435, 430, 414, 403, 359, 352, 347, 345, 328, 309, 295, 281, 276, 271, 259, 237, 235, 228, 221, 216, 215, 199, 190, 181, 179, 172, 163, 131, 128, 121, 117, 108, 101, 100, 99, 88, 81, 69, 57, 47, 37]}, "positions_Å": "C63 1.68 0.00 13.10; C64 1.70 2.91 13.14; C65 1.68 5.81 13.10; C66 4.19 1.47 13.15; C67 4.19 4.34 13.15; W78 2.49 1.43 14.54; W79 2.50 4.39 14.55; W82 5.07 2.89 14.57; Hf85 3.30 2.91 17.10; C86 2.76 -0.60 18.75; C87 2.86 -0.22 17.28; N88 2.23 1.05 16.87; C89 0.83 0.99 17.25; H90 3.09 0.23 19.38; H91 1.75 -0.89 19.05; H92 3.41 -1.46 18.93; H93 2.37 -1.05 16.70; H94 3.90 -0.21 16.97; H95 0.30 1.90 16.98; H96 0.32 0.13 16.75; H97 0.69 0.82 18.33; C98 4.50 1.88 21.22; C99 4.36 3.07 20.27; N100 3.39 2.91 19.21; C101 2.04 2.91 19.75; H102 4.83 0.99 20.68; H103 3.55 1.64 21.71; H104 5.23 2.10 22.00; H105 4.12 3.96 20.87; H106 5.34 3.26 19.82; H107 1.82 2.02 20.36; H108 1.29 2.92 18.96; H109 1.85 3.80 20.38; C110 7.45 1.48 17.64; C111 5.94 1.60 17.54; N112 5.42 2.85 16.92; C113 6.20 4.00 17.37; H114 7.88 2.19 18.34; H115 7.98 1.65 16.68; H116 7.70 0.47 17.97; H117 5.59 0.76 16.93; H118 5.51 1.49 18.55; H119 5.70 4.94 17.14; H120 7.20 4.04 16.86; H121 6.42 3.97 18.45; C122 3.03 6.33 18.77; C123 3.00 6.00 17.28; N124 2.29 4.79 16.87; C125 0.90 4.92 17.29; H126 3.73 7.15 18.93; H127 3.38 5.46 19.34; H128 2.06 6.64 19.16; H129 4.02 5.95 16.90; H130 2.53 6.88 16.75; H131 0.42 5.80 16.79; H132 0.81 5.11 18.37; H133 0.31 4.04 17.04"}, "reactions": [{"sort": "scission of one of its C–H bonds", "equation": "Hf(NEtMe)₄ → C₁₂H₃₁HfN₄* + H*, by C–H scission", "reacting_bonds": {"where_the_path's_search_began": "at a C bonded to one C and three H, over one W atom", "bonds_to_break": ["C110–H115"], "pairs_that_the_search_drew_together": ["H115–W84", "C110–W84"]}, "outcome": "One saddle was found on the path. The product has a lower form, which a learned potential found and DFT relaxed, and the way to it wasn't calculated. The reaction energy is that form's.", "doubts": ["Some of these results are doubtful; see the notes after them."], "values": [{"quantity": "barrier, from the bound molecule to the highest saddle", "eV": {"r²SCAN+rVV10": 0.41, "optB88-vdW": 0.5, "rev-vdW-DF2": 0.4, "RPBE": 0.58}, "agreement": "The slab's 3 methods with dispersion span 0.10 eV, or 24% of r²SCAN+rVV10's value."}, {"quantity": "energy of the highest saddle, from the reactants apart", "eV": {"r²SCAN+rVV10": -3.53, "optB88-vdW": -3.12, "rev-vdW-DF2": -3.16, "RPBE": 0.93}, "agreement": "The slab's 3 methods with dispersion agree on the sign, and span 0.41 eV, or 12% of r²SCAN+rVV10's value. RPBE, without dispersion, has the opposite sign to r²SCAN+rVV10."}, {"quantity": "reaction energy with all the products on the surface, from the reactants apart", "eV": {"r²SCAN+rVV10": -4.57, "optB88-vdW": -4.2, "rev-vdW-DF2": -4.18, "RPBE": -0.05}, "agreement": "The slab's 3 methods with dispersion agree on the sign, and span 0.39 eV, or 9% of r²SCAN+rVV10's value. RPBE, without dispersion, has the same sign as r²SCAN+rVV10."}], "notes": ["In the potential, 3 of the 37 paths that were found reached the product with no saddle."], "states": [{"state": "the path's start", "is": "a minimum", "energy_eV": -3.94, "lengths_Å": {"C110–H115": 1.11, "H115–W84": 2.29, "C110–W84": 3.21}, "bonded_neighbours_Å": {"W84": "C72 2.14, C70 2.15, C69 2.17", "C110": "H116 1.09, H114 1.09, H115 1.11, C111 1.52", "H115": "C110 1.11"}, "bader_charges_e": {"W84": 0.77, "C110": 0.02, "H115": -0.04, "sum over the atoms from the gas": -0.44}, "work_function_eV": 3.01, "dipole_e_Å": 1.04, "other_bonds_since_the_reactants": "W78–N88, W79–N124 and W82–N112 formed"}, {"state": "the saddle", "is": "a saddle", "energy_eV": -3.53, "lengths_Å": {"C110–H115": 1.45, "H115–W84": 1.83, "C110–W84": 2.42}, "imaginary_wavenumber_per_cm": 1089, "bonded_neighbours_Å": {"W84": "H115 1.83, C72 2.17, C70 2.17, C69 2.20, C110 2.42", "C110": "H114 1.09, H116 1.10, C111 1.51, W84 2.42", "H115": "W84 1.83"}, "bader_charges_e": {"W84": 0.96, "C110": -0.24, "H115": -0.16, "sum over the atoms from the gas": -0.84}, "work_function_eV": 2.99, "dipole_e_Å": 1.04, "other_bonds_since_the_reactants": "W78–N88, W79–N124 and W82–N112 formed"}, {"state": "the path's end", "is": "a minimum", "energy_eV": -4.42, "lengths_Å": {"C110–H115": 2.41, "H115–W84": 2.11, "C110–W84": 2.25}, "bonded_neighbours_Å": {"W84": "H115 2.11, C72 2.18, C70 2.19, C69 2.25, C110 2.25", "C110": "H114 1.10, H116 1.10, C111 1.52, W84 2.25", "H115": "W81 1.92, W80 1.93, W84 2.11"}, "bader_charges_e": {"W84": 1.08, "C110": -0.32, "H115": -0.47, "sum over the atoms from the gas": -1.31}, "work_function_eV": 3.05, "dipole_e_Å": 1.01, "other_bonds_since_the_reactants": "W78–N88, W79–N124, W80–H115, W81–H115 and W82–N112 formed"}, {"state": "the settled product", "bonded_neighbours_Å": {"W84": "C72 2.18, C70 2.19, C69 2.22, C110 2.23", "C110": "H116 1.10, H114 1.10, C111 1.52, W84 2.23", "H115": "W81 1.94, W80 1.96, W77 1.98"}, "bader_charges_e": {"W84": 1.05, "C110": -0.32, "H115": -0.57}, "work_function_eV": 3.15, "dipole_e_Å": 0.97}], "vibrations_at_its_top": {"method": "r²SCAN+rVV10, harmonic, with imaginary wavenumbers written as negative", "moving_atoms": "C12H32HfN4", "zero_point_energy_less_the_reactants_eV": -0.16, "wavenumbers_per_cm": [3109, 3105, 3096, 3087, 3086, 3085, 3084, 3080, 3065, 3063, 3060, 3038, 3018, 3017, 3014, 3014, 3006, 2996, 2992, 2983, 2976, 2959, 2953, 2935, 2910, 2886, 2716, 2662, 2655, 2641, 2590, 1808, 1511, 1501, 1498, 1496, 1492, 1489, 1484, 1480, 1475, 1473, 1470, 1452, 1447, 1442, 1428, 1426, 1422, 1419, 1417, 1391, 1382, 1381, 1371, 1367, 1366, 1361, 1360, 1354, 1331, 1329, 1328, 1295, 1291, 1286, 1229, 1194, 1192, 1183, 1166, 1154, 1137, 1133, 1122, 1121, 1101, 1097, 1093, 1063, 1061, 1057, 1056, 1054, 1042, 1038, 1006, 992, 987, 977, 914, 883, 872, 863, 857, 821, 809, 786, 748, 616, 551, 549, 535, 533, 506, 502, 467, 433, 423, 402, 395, 357, 352, 350, 336, 323, 303, 296, 278, 274, 262, 255, 238, 233, 231, 223, 216, 211, 200, 186, 181, 174, 159, 146, 129, 120, 118, 112, 103, 100, 91, 82, 71, 56, 53, 37, -1093]}, "positions_Å": {"the saddle": "C69 6.72 0.00 13.10; C70 6.71 2.90 13.11; C72 9.22 1.45 13.08; W78 2.50 1.43 14.53; W79 2.50 4.39 14.54; W82 5.06 2.90 14.56; W84 7.58 1.46 14.50; Hf85 3.34 2.89 17.08; C86 2.86 -0.63 18.71; C87 2.88 -0.25 17.23; N88 2.27 1.03 16.86; C89 0.87 0.97 17.25; H90 3.27 0.17 19.31; H91 1.86 -0.87 19.07; H92 3.48 -1.53 18.84; H93 2.34 -1.07 16.68; H94 3.91 -0.28 16.87; H95 0.33 1.88 16.99; H96 0.35 0.12 16.72; H97 0.73 0.77 18.32; C98 4.73 1.89 21.10; C99 4.46 3.11 20.21; N100 3.46 2.91 19.18; C101 2.14 2.83 19.76; H102 5.10 1.06 20.51; H103 3.83 1.57 21.62; H104 5.48 2.13 21.86; H105 4.16 3.95 20.86; H106 5.40 3.41 19.74; H107 1.98 1.92 20.36; H108 1.36 2.82 18.99; H109 1.92 3.69 20.41; C110 7.43 1.34 16.91; C111 6.06 1.68 17.44; N112 5.47 2.91 16.87; C113 6.29 4.04 17.27; H114 8.12 2.18 17.02; H115 7.13 0.36 15.89; H116 7.85 0.52 17.50; H117 5.38 0.84 17.22; H118 6.08 1.79 18.54; H119 5.79 4.99 17.11; H120 7.26 4.08 16.70; H121 6.60 3.96 18.32; C122 2.97 6.33 18.77; C123 2.99 5.97 17.28; N124 2.29 4.75 16.87; C125 0.91 4.86 17.31; H126 3.68 7.15 18.93; H127 3.28 5.48 19.37; H128 1.99 6.67 19.11; H129 4.03 5.92 16.94; H130 2.54 6.84 16.73; H131 0.42 5.74 16.82; H132 0.82 5.02 18.39; H133 0.33 3.98 17.04", "the settled product": "C69 6.73 0.01 13.11; C70 6.72 2.89 13.12; C72 9.22 1.46 13.08; W77 -0.02 5.81 14.44; W78 2.51 1.42 14.53; W79 2.51 4.37 14.56; W80 7.55 -1.45 14.44; W81 5.04 -0.02 14.43; W82 5.06 2.91 14.55; W84 7.60 1.47 14.54; Hf85 3.38 2.85 17.10; C86 2.78 -0.69 18.69; C87 2.88 -0.27 17.23; N88 2.27 1.01 16.85; C89 0.86 0.95 17.22; H90 3.15 0.10 19.34; H91 1.76 -0.95 18.98; H92 3.40 -1.58 18.83; H93 2.38 -1.09 16.63; H94 3.93 -0.26 16.93; H95 0.33 1.86 16.94; H96 0.35 0.09 16.70; H97 0.71 0.76 18.29; C98 4.82 1.70 21.01; C99 4.53 2.96 20.19; N100 3.50 2.81 19.19; C101 2.19 2.73 19.82; H102 3.94 1.36 21.55; H103 5.60 1.90 21.75; H104 5.17 0.89 20.37; H105 4.26 3.77 20.89; H106 5.46 3.28 19.71; H107 2.06 1.84 20.44; H108 1.39 2.71 19.07; H109 2.00 3.61 20.46; C110 7.55 1.48 16.77; C111 6.17 1.68 17.35; N112 5.49 2.90 16.84; C113 6.29 4.04 17.25; H114 8.23 2.22 17.22; H115 5.88 -1.44 15.46; H116 7.93 0.51 17.13; H117 5.54 0.81 17.09; H118 6.19 1.75 18.45; H119 5.77 4.99 17.11; H120 7.25 4.11 16.68; H121 6.61 3.96 18.30; C122 3.15 6.23 18.80; C123 3.07 5.94 17.31; N124 2.36 4.72 16.89; C125 0.99 4.79 17.42; H126 3.55 5.37 19.35; H127 2.19 6.51 19.23; H128 3.83 7.08 18.95; H129 4.08 5.90 16.90; H130 2.60 6.82 16.82; H131 0.45 5.66 16.99; H132 0.97 4.91 18.51; H133 0.42 3.91 17.15"}, "notes_on_the_results": {"doubts": ["In the saddle the molecule comes within 2.3 Å of its periodic image, so the values are those of a crowded layer."]}}, {"sort": "scission of its Hf–NEtMe bond", "equation": "Hf(NEtMe)₄ → Hf(NEtMe)₃* + NEtMe*", "reacting_bonds": {"where_the_path's_search_began": "with the molecule's Hf brought to a W atom bonded to three C and seven W, and its N to a W atom bonded to three C and seven W", "bonds_to_break": ["Hf85–N112"], "pairs_that_the_search_drew_together": ["Hf85–W79", "N112–W82"]}, "outcome": "One saddle was found on the path.", "doubts": ["Some of these results are doubtful; see the notes after them."], "values": [{"quantity": "barrier, from the bound molecule to the highest saddle", "eV": {"r²SCAN+rVV10": 0.89, "optB88-vdW": 0.9, "rev-vdW-DF2": 0.89, "RPBE": 0.98}, "agreement": "The slab's 3 methods with dispersion span 0.01 eV, or 1% of r²SCAN+rVV10's value."}, {"quantity": "energy of the highest saddle, from the reactants apart", "eV": {"r²SCAN+rVV10": -3.05, "optB88-vdW": -2.72, "rev-vdW-DF2": -2.67, "RPBE": 1.34}, "agreement": "The slab's 3 methods with dispersion agree on the sign, and span 0.38 eV, or 12% of r²SCAN+rVV10's value. RPBE, without dispersion, has the opposite sign to r²SCAN+rVV10."}, {"quantity": "reaction energy with all the products on the surface, from the reactants apart", "eV": {"optB88-vdW": -2.87, "rev-vdW-DF2": -2.86, "RPBE": 1.14}}], "states": [{"state": "the saddle", "is": "a saddle", "energy_eV": -3.05, "lengths_Å": {"Hf85–N112": 2.58, "Hf85–W79": 3.13, "N112–W82": 2.32}, "imaginary_wavenumber_per_cm": 185, "bonded_neighbours_Å": {"W79": "C67 2.18, C64 2.19, C65 2.20, N124 2.37", "W82": "C66 2.16, C70 2.17, C67 2.19, N112 2.32", "Hf85": "N100 2.12, N88 2.14, N124 2.15, N112 2.58", "N112": "C113 1.47, C111 1.49, W82 2.32, W84 2.55, Hf85 2.58"}, "bader_charges_e": {"W79": 0.88, "W82": 0.65, "Hf85": 2.15, "N112": -1.22, "sum over the atoms from the gas": -0.54}, "work_function_eV": 2.79, "dipole_e_Å": 1.14, "other_bonds_since_the_reactants": "W73–H120, W78–N88, W79–N124 and W84–N112 formed"}, {"state": "the path's end", "is": "a minimum", "lengths_Å": {"Hf85–N112": 3.35, "Hf85–W79": 3.02, "N112–W82": 2.33}, "bonded_neighbours_Å": {"W79": "C65 2.17, C67 2.18, C64 2.19, N124 2.39", "W82": "C66 2.18, C70 2.20, C67 2.22, N112 2.33, Hf85 2.97", "Hf85": "N100 2.10, N124 2.12, N88 2.13, C101 2.84, W82 2.97", "N112": "C113 1.47, C111 1.49, W84 2.19, W82 2.33"}, "bader_charges_e": {"W79": 0.82, "W82": 0.62, "Hf85": 2.03, "N112": -1.19, "sum over the atoms from the gas": -0.65}, "work_function_eV": 2.62, "dipole_e_Å": 1.22, "other_bonds_since_the_reactants": "W73–H120, W78–N88, W79–N124, W82–Hf85 and W84–N112 formed"}], "notes_on_the_results": {"doubts": ["In the saddle the molecule comes within 2.4 Å of its periodic image, so the values are those of a crowded layer."]}}], "rates": {"about": "Rates are by transition-state theory, from each named method's energies on r²SCAN+rVV10's structures, with a value for each temperature. The spread is the range of the methods' logarithms. rev-vdW-DF2 and optB88-vdW are close kin, so their agreement shows little. Gases are ideal, with their translation, rigid rotation, symmetry number and spin. Calculated vibrations are r²SCAN+rVV10's harmonic ones, of the whole molecule and of the surface's light atoms that it engages. A small imaginary one counts as real, and any under 50 cm⁻¹ is raised to that. Estimated vibrations come from a rule of ours, which turns a gas's rigid motions into soft vibrations and is fitted to calculated ones, so their prefactors are only typical ones. On 919 calculated states, most of them outside that fit, it misses the free energy's thermal part by 12% on average (about 13-fold in a rate at 280 °C), and by far more with bulky ligands, so it's shifted to match a like calculated state where there is one. Every site is taken to cover 0.2 nm², to match the calculated one, to ignore its neighbours and to trap each molecule that strikes it while it's empty. Desorption follows from that by detailed balance. “At once” marks a constant over kT/h, about 10¹³ s⁻¹, where this theory fails and no spread is given. A reaction's rate is how fast an unreacted site is converted for good, if that were its only reaction. A product can fall back until its by-product leaves, or until a further step uses it up, which is assumed to take a second. Only the time that a site spends unreacted is counted, so a rate can exceed that step's. An H atom that splits off an arriving molecule on a metal is assumed not to return. The rate includes the wait for a molecule, so it can't exceed the collisions, and methods that all reach that limit may still differ on the barrier. Tunnelling, other conformers and a weakly bound molecule's free gliding are left out, so the spread isn't the whole error. These are single steps on an ideal face, and not rates of growth.", "celsius": [150, 250, 350, 450], "gas_pressure_Pa": 10, "log10_collisions_with_a_site_per_second": [4.1, 4.1, 4.0, 4.0], "the_whole_molecule": {"vibrations": "calculated", "entropy_of_adsorption_J_per_mol_K_at_250_C_and_1_bar": -314, "desorption": {"log10_prefactor_per_second_at_250_C": 24.3, "arrhenius_activation_energy_eV_at_250_C": {"r²SCAN+rVV10": 3.96, "rev-vdW-DF2": 3.58, "optB88-vdW": 3.64}, "log10_rate_constant_per_second": {"r²SCAN+rVV10": [-23.0, -13.9, -7.8, -3.4], "rev-vdW-DF2": [-18.4, -10.2, -4.7, -0.8], "optB88-vdW": [-19.1, -10.8, -5.2, -1.2], "spread": [4.6, 3.7, 3.1, 2.6]}}, "log10_share_of_sites_taken_if_it_did_not_react": {"r²SCAN+rVV10": [0.0, 0.0, 0.0, 0.0], "rev-vdW-DF2": [0.0, 0.0, 0.0, 0.0], "optB88-vdW": [0.0, 0.0, 0.0, 0.0], "spread": [0.0, 0.0, 0.0, 0.0]}}, "reactions": [{"equation": "Hf(NEtMe)₄ → C₁₂H₃₁HfN₄* + H*, by C–H scission", "vibrations": "calculated", "over_its_transition_state_from_the_bound_molecule": {"log10_prefactor_per_second_at_250_C": 12.4, "arrhenius_activation_energy_eV_at_250_C": {"r²SCAN+rVV10": 0.27, "rev-vdW-DF2": 0.26, "optB88-vdW": 0.36}, "log10_rate_constant_per_second": {"r²SCAN+rVV10": [9.1, 9.7, 10.2, 10.5], "rev-vdW-DF2": [9.3, 9.9, 10.3, 10.6], "optB88-vdW": [8.1, 8.9, 9.5, 9.9], "spread": [1.2, 1.0, 0.8, 0.7]}}, "log10_reverse_rate_constant_per_second": {"r²SCAN+rVV10": [1.4, 3.7, 5.3, 6.4], "rev-vdW-DF2": [1.6, 3.9, 5.4, 6.5], "optB88-vdW": [0.9, 3.3, 4.9, 6.1], "spread": [0.7, 0.6, 0.5, 0.4]}, "log10_chance_that_a_colliding_molecule_reacts_before_it_leaves": {"r²SCAN+rVV10": [0.0, 0.0, 0.0, 0.0], "rev-vdW-DF2": [0.0, 0.0, 0.0, 0.0], "optB88-vdW": [0.0, 0.0, 0.0, 0.0], "spread": [0.0, 0.0, 0.0, 0.0]}, "log10_rate_per_site_per_second_if_it_were_the_only_reaction": {"r²SCAN+rVV10": [4.1, 4.1, 4.0, 4.0], "rev-vdW-DF2": [4.1, 4.1, 4.0, 4.0], "optB88-vdW": [4.1, 4.1, 4.0, 4.0], "spread": [0.0, 0.0, 0.0, 0.0]}}, {"equation": "Hf(NEtMe)₄ → Hf(NEtMe)₃* + NEtMe*", "note": "By r²SCAN+rVV10 at 150 °C its product mostly falls back, so its rate rests on the assumed further step, and would be higher if that is quicker, as when its parts move apart on the metal or one of them desorbs.", "vibrations": "calculated and estimated", "over_its_transition_state_from_the_bound_molecule": {"log10_prefactor_per_second_at_250_C": 12.4, "log10_rate_constant_per_second": {"r²SCAN+rVV10": [2.7, 4.6, 6.8], "rev-vdW-DF2": [2.8, 4.6, 5.9, 6.8], "optB88-vdW": [2.6, 4.5]}}, "log10_rate_per_site_per_second_if_it_were_the_only_reaction": {"rev-vdW-DF2": [-8.6, -7.2, -6.2, -5.5], "optB88-vdW": [-9.1, -7.6, -6.6]}}]}, "notes_on_the_results": {"doubts": ["The bound molecule comes within 2.4 Å of its periodic image, so its energy includes that contact.", "The search for poses also met a reacted state (Hf(NEtMe)₄ → HfC₁₂H₃₁N₄* + H*) at about -5.3 eV in r²SCAN+rVV10, below the bound molecule and every product on the surface that is given. No path to it is given, so the molecule may be held more firmly than these values and rates suggest."]}, "run_times": ["placing of the adsorbate's starts, by geometry alone: 11 s on 4 vCPUs (AMD EPYC).", "relaxations with a learned potential, and not DFT (133 atoms): 58 s on one shared H100.", "search for poses with the learned potential PET-MAD-S 1.6.0 and D3 (133 atoms): 1,663 s on 16 vCPUs (Intel Xeon).", "r²SCAN+rVV10 relaxation, with the learned potential PET-MAD choosing the steps, 8 runs (84 to 133 atoms): 205 to 1,933 s each on 16 vCPUs (AMD EPYC, Intel Xeon).", "r²SCAN+rVV10 single point, with a search for lower electronic states, 10 runs (84 to 133 atoms): 510 to 2,092 s each on 16 vCPUs (AMD EPYC, Intel Xeon).", "r²SCAN+rVV10 relaxation of a molecule in the DFT code, with the learned potential PET-MAD choosing the steps (49 atoms): 45 s on 16 vCPUs (AMD EPYC).", "r²SCAN+rVV10 single point of a molecule in the DFT code, with a search for lower electronic states (49 atoms): 56 s on 16 vCPUs (AMD EPYC).", "search for the step's paths with the learned potential PET-MAD and D3(BJ), 2 runs (133 atoms): 4,503 to 4,874 s each on 16 vCPUs (AMD EPYC, Intel Xeon).", "r²SCAN+rVV10 search for saddles and their ends in the DFT code, with the learned potential PET-MAD choosing the steps, 2 runs (133 atoms): 2,886 to 6,345 s each on 32 vCPUs (AMD EPYC, Intel Xeon).", "anneals by molecular dynamics, and relaxations with a learned potential, and not DFT, 2 runs (133 atoms): 46 to 60 s each on one shared H100.", "rev-vdW-DF2 single point, with a search for lower electronic states, 3 runs (84 to 133 atoms): 331 to 893 s each on 16 vCPUs (Intel Xeon).", "optB88-vdW single point, with a search for lower electronic states, 3 runs (84 to 133 atoms): 238 to 986 s each on 16 vCPUs (AMD EPYC, Intel Xeon).", "RPBE single point, with a search for lower electronic states, 3 runs (84 to 133 atoms): 589 to 1,550 s each on 16 vCPUs (Intel Xeon).", "rev-vdW-DF2 single point of a molecule in the DFT code, with a search for lower electronic states (49 atoms): 45 s on 16 vCPUs (AMD EPYC).", "optB88-vdW single point of a molecule in the DFT code, with a search for lower electronic states (49 atoms): 45 s on 16 vCPUs (AMD EPYC).", "RPBE single point of a molecule in the DFT code, with a search for lower electronic states (49 atoms): 30 s on 16 vCPUs (AMD EPYC).", "rev-vdW-DF2 single points on 3 structures in the DFT code, with a search for lower electronic states, 2 runs (133 atoms): 907 to 995 s each on 16 vCPUs (AMD EPYC).", "optB88-vdW single points on 3 structures in the DFT code, with a search for lower electronic states, 2 runs (133 atoms): 929 to 1,095 s each on 16 vCPUs (AMD EPYC).", "RPBE single points on 3 structures in the DFT code, with a search for lower electronic states, 2 runs (133 atoms): 1,042 to 1,358 s each on 16 vCPUs (AMD EPYC).", "r²SCAN+rVV10 force constants by finite differences in the DFT code, 14 runs (49 to 133 atoms): 1,305 to 7,445 s each on 16 vCPUs (AMD EPYC, Intel Xeon)."]}